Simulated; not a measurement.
{"material": "amorphous La₀.₆Al₀.₄O₁.₅ on 4H-SiC", "family": "amorphous insulators on GaN and silicon carbide", "design": {"channel": "4H-SiC", "host": "La", "guest": "Al", "share": 0.4, "nitrogen": 0}, "what": "one periodic stack of amorphous La₀.₆Al₀.₄O₁.₅ and 4H-SiC(0001), with two interfaces", "formula": "Al15La23C120H24O69Si120", "method": "Quenched from the melt with the learned potential PET-MAD, and partly relaxed in r²SCAN with the channel's inner planes held. The barriers use this stack's line-up, HSE06 edges for the channel, and dielectric-dependent PBE0 edges for the vibrating glass. The channel is two mirrored halves, whose backs are capped with hydrogen and face each other across a gap.", "check_against_measurements": {"summary": "Barriers for holes were compared with 18 photoemission values from three groups, mostly of simple oxides on GaN. A change of insulator within one group's values was 0.63 eV off, against 1.03 eV for predicting no change, but among the metal oxides alone it was hardly better than predicting no change. Barriers for electrons failed the same check (1.6 eV off, no better than no change), and oxynitrides, the interface's own dipole and the other properties are unchecked.", "properties": {"barrier for holes": {"bar": "missed, with an error in a change of 0.63 eV, where 0.5 was allowed and predicting no change gives 1.03", "least_change_taken_as_resolved": "0.65 eV"}}, "failed": {"barrier for electrons": "an error in a change of 1.63 eV, against a bar of 0.50 and 1.60 for predicting no change"}}, "known_limit": "Against 12 measured cases on GaN and SiC, ten of this method's conduction edges were within about 0.8 eV, as often high as low. MgO's was about 3 eV too low, and that of an oxide of Al and Ti 1.5 eV too high. So a change in the barrier for electrons between insulators was no better than predicting none.", "caveats": ["By our own rule, a cell is partly crystallised if its cations' strongest Bragg peak is over half a perfect crystal's. Glassy ones have 0.15 to 0.4 of it, and some lie between.", "The hybrid's gaps of these glasses can miss those of real films by about 2 eV either way. Silica's is 9.9 eV against a measured 8.9 (Afanas'ev and Stesmans, 2000), and MgO's barriers on GaN are 2.3 eV for holes and 0.1 for electrons, against a measured 1.2 and 2.8 (Supardan and colleagues, 2019)."], "quench_ps": 13.8, "partly_crystallised": false, "strongest_bragg_peak_of_the_cations": 0.23, "barriers_ev": {"electrons": 0.936, "holes": 1.895}, "r2scan_gap_at_one_k_point_ev": 2.941, "largest_force_left_ev_angstrom": 0.081, "structure_from_learned_potential": {"lattice_angstrom": [[9.228, 5.328, 0.0], [-9.228, 5.328, 0.0], [0.0, 0.0, 45.676]], "sites_fractional": [["Si", 0.9926, 0.495, 0.6006], ["Si", 0.168, 0.8315, 0.6002], ["Si", 0.0054, 0.0044, 0.5997], ["Si", 0.1666, 0.333, 0.6012], ["Si", 0.3426, 0.6639, 0.6001], ["Si", 0.3396, 0.1666, 0.6006], ["Si", 0.5009, 0.4952, 0.5992], ["Si", 0.6702, 0.8407, 0.5994], ["Si", 0.4998, 1.0, 0.5986], ["Si", 0.6671, 0.3314, 0.5969], ["Si", 0.8346, 0.6723, 0.6015], ["Si", 0.8323, 0.1673, 0.6003], ["C", 0.1684, 0.662, 0.5884], ["C", 0.3333, 0.999, 0.586], ["C", 0.1723, 0.1686, 0.5872], ["C", 0.3352, 0.4969, 0.5861], ["C", 0.502, 0.8342, 0.586], ["C", 0.5006, 0.3318, 0.5852], ["C", 0.6663, 0.6687, 0.5875], ["C", 0.8374, 0.0035, 0.5859], ["C", 0.6672, 0.1647, 0.5849], ["C", 0.8329, 0.5043, 0.5863], ["C", 0.0019, 0.8342, 0.5867], ["C", 0.9989, 0.3324, 0.5868], ["Si", 0.1669, 0.6654, 0.5456], ["Si", 0.333, 0.0001, 0.5447], ["Si", 0.1678, 0.167, 0.5452], ["Si", 0.3334, 0.4992, 0.5448], ["Si", 0.5003, 0.8333, 0.5445], ["Si", 0.4993, 0.3328, 0.5442], ["Si", 0.6667, 0.6671, 0.5451], ["Si", 0.8341, 0.0009, 0.5447], ["Si", 0.6669, 0.166, 0.5441], ["Si", 0.8337, 0.5016, 0.5448], ["Si", 0.0002, 0.8333, 0.5451], ["Si", 0.9997, 0.333, 0.5452], ["C", 0.1667, 0.5, 0.5312], ["C", 0.3333, 0.8333, 0.5312], ["C", 0.1667, 1.0, 0.5312], ["C", 0.3333, 0.3333, 0.5312], ["C", 0.5, 0.6667, 0.5312], ["C", 0.5, 0.1667, 0.5312], ["C", 0.6667, 0.5, 0.5312], ["C", 0.8333, 0.8333, 0.5312], ["C", 0.6667, 1.0, 0.5312], ["C", 0.8333, 0.3333, 0.5312], ["C", 0.0, 0.6667, 0.5312], ["C", 0.0, 0.1667, 0.5312], ["Si", 0.1667, 0.5, 0.4897], ["Si", 0.3333, 0.8333, 0.4897], ["Si", 0.1667, 1.0, 0.4897], ["Si", 0.3333, 0.3333, 0.4897], ["Si", 0.5, 0.6667, 0.4897], ["Si", 0.5, 0.1667, 0.4897], ["Si", 0.6667, 0.5, 0.4897], ["Si", 0.8333, 0.8333, 0.4897], ["Si", 0.6667, 1.0, 0.4897], ["Si", 0.8333, 0.3333, 0.4897], ["Si", 0.0, 0.6667, 0.4897], ["Si", 0.0, 0.1667, 0.4897], ["C", 0.1667, 0.6667, 0.4759], ["C", 0.3333, 0.0, 0.4759], ["C", 0.1667, 0.1667, 0.4759], ["C", 0.3333, 0.5, 0.4759], ["C", 0.5, 0.8333, 0.4759], ["C", 0.5, 0.3333, 0.4759], ["C", 0.6667, 0.6667, 0.4759], ["C", 0.8333, 0.0, 0.4759], ["C", 0.6667, 0.1667, 0.4759], ["C", 0.8333, 0.5, 0.4759], ["C", 0.0, 0.8333, 0.4759], ["C", 0.0, 0.3333, 0.4759], ["Si", 0.1667, 0.6667, 0.4346], ["Si", 0.3333, 0.0, 0.4346], ["Si", 0.1667, 0.1667, 0.4346], ["Si", 0.3333, 0.5, 0.4346], ["Si", 0.5, 0.8333, 0.4346], ["Si", 0.5, 0.3333, 0.4346], ["Si", 0.6667, 0.6667, 0.4346], ["Si", 0.8333, 0.0, 0.4346], ["Si", 0.6667, 0.1667, 0.4346], ["Si", 0.8333, 0.5, 0.4346], ["Si", 0.0, 0.8333, 0.4346], ["Si", 0.0, 0.3333, 0.4346], ["C", 1.0, 0.5, 0.4209], ["C", 0.1667, 0.8333, 0.4209], ["C", 0.0, 0.0, 0.4209], ["C", 0.1667, 0.3333, 0.4209], ["C", 0.3333, 0.6667, 0.4209], ["C", 0.3333, 0.1667, 0.4209], ["C", 0.5, 0.5, 0.4209], ["C", 0.6667, 0.8333, 0.4209], ["C", 0.5, 1.0, 0.4209], ["C", 0.6667, 0.3333, 0.4209], ["C", 0.8333, 0.6667, 0.4209], ["C", 0.8333, 0.1667, 0.4209], ["Si", 1.0, 0.5, 0.3795], ["Si", 0.1667, 0.8333, 0.3795], ["Si", 0.0, 0.0, 0.3795], ["Si", 0.1667, 0.3333, 0.3795], ["Si", 0.3333, 0.6667, 0.3795], ["Si", 0.3333, 0.1667, 0.3795], ["Si", 0.5, 0.5, 0.3795], ["Si", 0.6667, 0.8333, 0.3795], ["Si", 0.5, 1.0, 0.3795], ["Si", 0.6667, 0.3333, 0.3795], ["Si", 0.8333, 0.6667, 0.3795], ["Si", 0.8333, 0.1667, 0.3795], ["C", 0.1667, 0.6667, 0.3657], ["C", 0.3333, 0.0, 0.3657], ["C", 0.1667, 0.1667, 0.3657], ["C", 0.3333, 0.5, 0.3657], ["C", 0.5, 0.8333, 0.3657], ["C", 0.5, 0.3333, 0.3657], ["C", 0.6667, 0.6667, 0.3657], ["C", 0.8333, 0.0, 0.3657], ["C", 0.6667, 0.1667, 0.3657], ["C", 0.8333, 0.5, 0.3657], ["C", 0.0, 0.8333, 0.3657], ["C", 0.0, 0.3333, 0.3657], ["H", 0.1667, 0.6667, 0.3422], ["H", 0.3333, 0.0, 0.3422], ["H", 0.1667, 0.1667, 0.3422], ["H", 0.3333, 0.5, 0.3422], ["H", 0.5, 0.8333, 0.3422], ["H", 0.5, 0.3333, 0.3422], ["H", 0.6667, 0.6667, 0.3422], ["H", 0.8333, 0.0, 0.3422], ["H", 0.6667, 0.1667, 0.3422], ["H", 0.8333, 0.5, 0.3422], ["H", 0.0, 0.8333, 0.3422], ["H", 0.0, 0.3333, 0.3422], ["Si", 0.9979, 0.504, 0.9987], ["Si", 0.1693, 0.8346, 0.9986], ["Si", 0.0017, 0.0026, 0.0023], ["Si", 0.1679, 0.3359, 0.9992], ["Si", 0.3351, 0.6682, 0.9978], ["Si", 0.3355, 0.1694, 0.9994], ["Si", 0.5001, 0.5015, 0.003], ["Si", 0.6624, 0.8353, 0.0023], ["Si", 0.5042, 0.0054, 0.9989], ["Si", 0.6682, 0.3345, 0.0008], ["Si", 0.8319, 0.6705, 0.0021], ["Si", 0.835, 0.1695, 0.9985], ["C", 0.1678, 0.6677, 0.0124], ["C", 0.3345, 0.0025, 0.0125], ["C", 0.1689, 0.1694, 0.0133], ["C", 0.3328, 0.5023, 0.0137], ["C", 0.497, 0.8354, 0.0135], ["C", 0.5006, 0.3332, 0.0145], ["C", 0.6658, 0.6696, 0.0153], ["C", 0.8335, 0.0021, 0.014], ["C", 0.6697, 0.1695, 0.0137], ["C", 0.8327, 0.503, 0.0136], ["C", 0.0027, 0.8353, 0.0141], ["C", 0.0011, 0.3371, 0.0126], ["Si", 0.1672, 0.6667, 0.0544], ["Si", 0.3336, 0.0004, 0.0546], ["Si", 0.1674, 0.1674, 0.0552], ["Si", 0.3325, 0.5007, 0.0551], ["Si", 0.4987, 0.8335, 0.055], ["Si", 0.4999, 0.3325, 0.0556], ["Si", 0.6665, 0.6672, 0.0562], ["Si", 0.8333, 0.0008, 0.0554], ["Si", 0.6673, 0.167, 0.055], ["Si", 0.8334, 0.5002, 0.0553], ["Si", 0.001, 0.8336, 0.0555], ["Si", 0.0002, 0.3343, 0.0545], ["C", 0.1667, 0.5, 0.0688], ["C", 0.3333, 0.8333, 0.0688], ["C", 0.1667, 1.0, 0.0688], ["C", 0.3333, 0.3333, 0.0688], ["C", 0.5, 0.6667, 0.0688], ["C", 0.5, 0.1667, 0.0688], ["C", 0.6667, 0.5, 0.0688], ["C", 0.8333, 0.8333, 0.0688], ["C", 0.6667, 1.0, 0.0688], ["C", 0.8333, 0.3333, 0.0688], ["C", 0.0, 0.6667, 0.0688], ["C", 0.0, 0.1667, 0.0688], ["Si", 0.1667, 0.5, 0.1102], ["Si", 0.3333, 0.8333, 0.1102], ["Si", 0.1667, 1.0, 0.1102], ["Si", 0.3333, 0.3333, 0.1102], ["Si", 0.5, 0.6667, 0.1102], ["Si", 0.5, 0.1667, 0.1102], ["Si", 0.6667, 0.5, 0.1102], ["Si", 0.8333, 0.8333, 0.1102], ["Si", 0.6667, 1.0, 0.1102], ["Si", 0.8333, 0.3333, 0.1102], ["Si", 0.0, 0.6667, 0.1102], ["Si", 0.0, 0.1667, 0.1102], ["C", 0.1667, 0.6667, 0.1241], ["C", 0.3333, 0.0, 0.1241], ["C", 0.1667, 0.1667, 0.1241], ["C", 0.3333, 0.5, 0.1241], ["C", 0.5, 0.8333, 0.1241], ["C", 0.5, 0.3333, 0.1241], ["C", 0.6667, 0.6667, 0.1241], ["C", 0.8333, 0.0, 0.1241], ["C", 0.6667, 0.1667, 0.1241], ["C", 0.8333, 0.5, 0.1241], ["C", 0.0, 0.8333, 0.1241], ["C", 0.0, 0.3333, 0.1241], ["Si", 0.1667, 0.6667, 0.1654], ["Si", 0.3333, 0.0, 0.1654], ["Si", 0.1667, 0.1667, 0.1654], ["Si", 0.3333, 0.5, 0.1654], ["Si", 0.5, 0.8333, 0.1654], ["Si", 0.5, 0.3333, 0.1654], ["Si", 0.6667, 0.6667, 0.1654], ["Si", 0.8333, 0.0, 0.1654], ["Si", 0.6667, 0.1667, 0.1654], ["Si", 0.8333, 0.5, 0.1654], ["Si", 0.0, 0.8333, 0.1654], ["Si", 0.0, 0.3333, 0.1654], ["C", 1.0, 0.5, 0.179], ["C", 0.1667, 0.8333, 0.179], ["C", 0.0, 0.0, 0.179], ["C", 0.1667, 0.3333, 0.179], ["C", 0.3333, 0.6667, 0.179], ["C", 0.3333, 0.1667, 0.179], ["C", 0.5, 0.5, 0.179], ["C", 0.6667, 0.8333, 0.179], ["C", 0.5, 1.0, 0.179], ["C", 0.6667, 0.3333, 0.179], ["C", 0.8333, 0.6667, 0.179], ["C", 0.8333, 0.1667, 0.179], ["Si", 1.0, 0.5, 0.2205], ["Si", 0.1667, 0.8333, 0.2205], ["Si", 0.0, 0.0, 0.2205], ["Si", 0.1667, 0.3333, 0.2205], ["Si", 0.3333, 0.6667, 0.2205], ["Si", 0.3333, 0.1667, 0.2205], ["Si", 0.5, 0.5, 0.2205], ["Si", 0.6667, 0.8333, 0.2205], ["Si", 0.5, 1.0, 0.2205], ["Si", 0.6667, 0.3333, 0.2205], ["Si", 0.8333, 0.6667, 0.2205], ["Si", 0.8333, 0.1667, 0.2205], ["C", 0.1667, 0.6667, 0.2343], ["C", 0.3333, 0.0, 0.2343], ["C", 0.1667, 0.1667, 0.2343], ["C", 0.3333, 0.5, 0.2343], ["C", 0.5, 0.8333, 0.2343], ["C", 0.5, 0.3333, 0.2343], ["C", 0.6667, 0.6667, 0.2343], ["C", 0.8333, 0.0, 0.2343], ["C", 0.6667, 0.1667, 0.2343], ["C", 0.8333, 0.5, 0.2343], ["C", 0.0, 0.8333, 0.2343], ["C", 0.0, 0.3333, 0.2343], ["H", 0.1667, 0.6667, 0.2577], ["H", 0.3333, 0.0, 0.2577], ["H", 0.1667, 0.1667, 0.2577], ["H", 0.3333, 0.5, 0.2577], ["H", 0.5, 0.8333, 0.2577], ["H", 0.5, 0.3333, 0.2577], ["H", 0.6667, 0.6667, 0.2577], ["H", 0.8333, 0.0, 0.2577], ["H", 0.6667, 0.1667, 0.2577], ["H", 0.8333, 0.5, 0.2577], ["H", 0.0, 0.8333, 0.2577], ["H", 0.0, 0.3333, 0.2577], ["O", 0.2352, 0.7242, 0.7738], ["O", 0.555, 0.136, 0.8976], ["La", 0.1673, 0.5905, 0.669], ["O", 0.2046, 0.7015, 0.8965], ["La", 0.791, 0.5657, 0.7734], ["O", 0.9435, 0.3824, 0.6885], ["La", 0.5564, 0.1044, 0.8449], ["O", 0.439, 0.3136, 0.6908], ["O", 0.7104, 0.4272, 0.6783], ["O", 0.8209, 0.8207, 0.9166], ["O", 0.281, 0.0379, 0.8473], ["La", 0.2051, 0.9545, 0.7338], ["O", 0.6597, 0.1149, 0.7966], ["O", 0.5383, 0.4141, 0.9155], ["La", 0.4632, 0.3932, 0.8677], ["La", 0.0234, 0.2605, 0.8555], ["O", 0.8348, 0.7005, 0.6375], ["La", 0.7654, 0.2536, 0.9239], ["O", 0.5015, 0.4759, 0.6363], ["Al", 0.3209, 0.9705, 0.6572], ["O", 0.725, 0.6635, 0.7309], ["O", 0.1718, 0.9625, 0.9091], ["Al", 0.6523, 0.022, 0.6573], ["O", 0.1124, 0.7032, 0.7149], ["O", 0.2356, 0.0187, 0.6849], ["O", 0.3647, 0.1678, 0.6371], ["Al", 0.8414, 0.8612, 0.6513], ["O", 0.9939, 0.8367, 0.7741], ["O", 0.5289, 0.8297, 0.8967], ["Al", 0.5109, 0.3472, 0.9505], ["O", 0.5529, 0.3217, 0.8294], ["Al", 0.134, 0.9587, 0.8714], ["La", 0.1618, 0.474, 0.7947], ["Al", 0.7028, 0.8109, 0.7095], ["O", 0.1259, 0.127, 0.731], ["O", 0.9847, 0.5117, 0.9629], ["La", 0.4491, 0.5018, 0.7279], ["O", 0.3619, 0.4816, 0.7756], ["La", 0.526, 0.6417, 0.9266], ["La", 0.1758, 0.8511, 0.8098], ["O", 0.4166, 0.856, 0.8254], ["La", 0.1303, 0.1526, 0.9274], ["O", 0.0301, 0.7686, 0.8616], ["O", 0.8704, 0.8783, 0.6891], ["Al", 0.8253, 0.8512, 0.9535], ["O", 0.9908, 0.994, 0.9654], ["O", 0.3122, 0.0434, 0.7809], ["La", 0.6041, 0.253, 0.7207], ["Al", 0.538, 0.3432, 0.6573], ["Al", 0.9409, 0.3813, 0.727], ["O", 0.0315, 0.0487, 0.8708], ["O", 0.553, 0.3783, 0.7584], ["Al", 0.4481, 0.5769, 0.6602], ["O", 0.3484, 0.1897, 0.9626], ["O", 0.3934, 0.7168, 0.7274], ["O", 0.6645, 0.8307, 0.966], ["La", 0.3843, 0.9279, 0.9228], ["O", 0.8104, 0.1659, 0.6365], ["O", 0.1112, 0.5446, 0.8444], ["La", 0.177, 0.197, 0.6771], ["O", 0.271, 0.3784, 0.8356], ["O", 0.5885, 0.6589, 0.6852], ["O", 0.515, 0.0154, 0.9637], ["O", 0.8369, 0.4688, 0.7337], ["La", 0.7611, 0.8857, 0.8717], ["O", 0.837, 0.1706, 0.9632], ["La", 0.5111, 0.8947, 0.7747], ["O", 0.1662, 0.3351, 0.6362], ["O", 0.1693, 0.8318, 0.9628], ["O", 0.6594, 0.3363, 0.9643], ["La", 0.8696, 0.643, 0.6954], ["Al", 0.4691, 0.8788, 0.7063], ["O", 0.688, 0.869, 0.6359], ["O", 0.6553, 0.1663, 0.678], ["O", 0.7, 0.8879, 0.7453], ["Al", 0.8305, 0.2499, 0.7853], ["O", 0.118, 0.4669, 0.7408], ["Al", 0.8021, 0.3287, 0.6599], ["O", 0.5819, 0.6426, 0.8624], ["La", 0.3786, 0.2792, 0.7956], ["O", 0.3502, 0.8479, 0.6785], ["O", 0.3428, 0.6637, 0.9616], ["O", 0.4959, 0.9954, 0.6348], ["La", 0.1422, 0.4898, 0.9295], ["O", 0.8281, 0.6928, 0.9661], ["O", 0.5053, 0.4941, 0.9674], ["O", 0.7755, 0.0986, 0.8584], ["La", 0.3701, 0.6685, 0.86], ["O", 0.1785, 0.8342, 0.6357], ["O", 0.6598, 0.3215, 0.6322], ["La", 0.9338, 0.0353, 0.7606], ["O", 0.0023, 0.2588, 0.9074], ["O", 0.1717, 0.3312, 0.9634], ["Al", 0.0517, 0.6181, 0.8714], ["O", 0.3008, 0.4797, 0.6844], ["O", 0.9733, 0.2177, 0.7987], ["Al", 0.212, 0.655, 0.7382], ["O", 0.8969, 0.4342, 0.7922], ["O", 0.9614, 0.4781, 0.6362], ["O", 0.9986, 0.0063, 0.6357], ["O", 0.3731, 0.656, 0.6356], ["O", 0.463, 0.9977, 0.7325], ["O", 0.8388, 0.219, 0.7468], ["La", 0.9889, 0.7129, 0.9278], ["O", 0.3192, 0.4862, 0.8992], ["O", 0.635, 0.9206, 0.6902], ["O", 0.9261, 0.499, 0.8978]]}, "structure_after_r2scan": {"lattice_angstrom": [[9.228, 5.328, 0.0], [-9.228, 5.328, 0.0], [0.0, 0.0, 45.676]], "sites_fractional": [["Si", 0.9899, 0.4925, 0.6007], ["Si", 0.1664, 0.8297, 0.6005], ["Si", 0.0035, 0.0022, 0.5998], ["Si", 0.1637, 0.3313, 0.6013], ["Si", 0.3406, 0.6612, 0.6003], ["Si", 0.3375, 0.1682, 0.6004], ["Si", 0.5001, 0.4946, 0.5989], ["Si", 0.6685, 0.8382, 0.5993], ["Si", 0.4968, 0.9976, 0.5988], ["Si", 0.6646, 0.329, 0.5966], ["Si", 0.833, 0.67, 0.6012], ["Si", 0.8302, 0.1648, 0.6], ["C", 0.1667, 0.6604, 0.5885], ["C", 0.3315, 0.9985, 0.5863], ["C", 0.1693, 0.1672, 0.587], ["C", 0.3334, 0.4948, 0.586], ["C", 0.5002, 0.8325, 0.5861], ["C", 0.4999, 0.3317, 0.5847], ["C", 0.6652, 0.6674, 0.5871], ["C", 0.8358, 0.0014, 0.5859], ["C", 0.6649, 0.1622, 0.5849], ["C", 0.831, 0.5022, 0.5862], ["C", 0.001, 0.8327, 0.5866], ["C", 0.9967, 0.3308, 0.5866], ["Si", 0.1666, 0.6648, 0.5458], ["Si", 0.3328, 1.0, 0.5449], ["Si", 0.1673, 0.1668, 0.5453], ["Si", 0.333, 0.4986, 0.5449], ["Si", 0.5001, 0.833, 0.5447], ["Si", 0.4993, 0.3329, 0.5441], ["Si", 0.6664, 0.6669, 0.5451], ["Si", 0.834, 0.0007, 0.5448], ["Si", 0.6664, 0.1654, 0.5442], ["Si", 0.8334, 0.5013, 0.5448], ["Si", 0.0002, 0.8331, 0.5452], ["Si", 0.9993, 0.3326, 0.5452], ["C", 0.1667, 0.5, 0.5312], ["C", 0.3333, 0.8333, 0.5312], ["C", 0.1667, 1.0, 0.5312], ["C", 0.3333, 0.3333, 0.5312], ["C", 0.5, 0.6667, 0.5312], ["C", 0.5, 0.1667, 0.5312], ["C", 0.6667, 0.5, 0.5312], ["C", 0.8333, 0.8333, 0.5312], ["C", 0.6667, 1.0, 0.5312], ["C", 0.8333, 0.3333, 0.5312], ["C", 0.0, 0.6667, 0.5312], ["C", 0.0, 0.1667, 0.5312], ["Si", 0.1667, 0.5, 0.4897], ["Si", 0.3333, 0.8333, 0.4897], ["Si", 0.1667, 1.0, 0.4897], ["Si", 0.3333, 0.3333, 0.4897], ["Si", 0.5, 0.6667, 0.4897], ["Si", 0.5, 0.1667, 0.4897], ["Si", 0.6667, 0.5, 0.4897], ["Si", 0.8333, 0.8333, 0.4897], ["Si", 0.6667, 1.0, 0.4897], ["Si", 0.8333, 0.3333, 0.4897], ["Si", 0.0, 0.6667, 0.4897], ["Si", 0.0, 0.1667, 0.4897], ["C", 0.1667, 0.6667, 0.4759], ["C", 0.3333, 0.0, 0.4759], ["C", 0.1667, 0.1667, 0.4759], ["C", 0.3333, 0.5, 0.4759], ["C", 0.5, 0.8333, 0.4759], ["C", 0.5, 0.3333, 0.4759], ["C", 0.6667, 0.6667, 0.4759], ["C", 0.8333, 0.0, 0.4759], ["C", 0.6667, 0.1667, 0.4759], ["C", 0.8333, 0.5, 0.4759], ["C", 0.0, 0.8333, 0.4759], ["C", 0.0, 0.3333, 0.4759], ["Si", 0.1667, 0.6667, 0.4346], ["Si", 0.3333, 0.0, 0.4346], ["Si", 0.1667, 0.1667, 0.4346], ["Si", 0.3333, 0.5, 0.4346], ["Si", 0.5, 0.8333, 0.4346], ["Si", 0.5, 0.3333, 0.4346], ["Si", 0.6667, 0.6667, 0.4346], ["Si", 0.8333, 0.0, 0.4346], ["Si", 0.6667, 0.1667, 0.4346], ["Si", 0.8333, 0.5, 0.4346], ["Si", 0.0, 0.8333, 0.4346], ["Si", 0.0, 0.3333, 0.4346], ["C", 1.0, 0.5, 0.4209], ["C", 0.1667, 0.8333, 0.4209], ["C", 0.0, 0.0, 0.4209], ["C", 0.1667, 0.3333, 0.4209], ["C", 0.3333, 0.6667, 0.4209], ["C", 0.3333, 0.1667, 0.4209], ["C", 0.5, 0.5, 0.4209], ["C", 0.6667, 0.8333, 0.4209], ["C", 0.5, 1.0, 0.4209], ["C", 0.6667, 0.3333, 0.4209], ["C", 0.8333, 0.6667, 0.4209], ["C", 0.8333, 0.1667, 0.4209], ["Si", 1.0, 0.5, 0.3795], ["Si", 0.1667, 0.8333, 0.3795], ["Si", 0.0, 0.0, 0.3795], ["Si", 0.1667, 0.3333, 0.3795], ["Si", 0.3333, 0.6667, 0.3795], ["Si", 0.3333, 0.1667, 0.3795], ["Si", 0.5, 0.5, 0.3795], ["Si", 0.6667, 0.8333, 0.3795], ["Si", 0.5, 1.0, 0.3795], ["Si", 0.6667, 0.3333, 0.3795], ["Si", 0.8333, 0.6667, 0.3795], ["Si", 0.8333, 0.1667, 0.3795], ["C", 0.1667, 0.6667, 0.3657], ["C", 0.3333, 0.0, 0.3657], ["C", 0.1667, 0.1667, 0.3657], ["C", 0.3333, 0.5, 0.3657], ["C", 0.5, 0.8333, 0.3657], ["C", 0.5, 0.3333, 0.3657], ["C", 0.6667, 0.6667, 0.3657], ["C", 0.8333, 0.0, 0.3657], ["C", 0.6667, 0.1667, 0.3657], ["C", 0.8333, 0.5, 0.3657], ["C", 0.0, 0.8333, 0.3657], ["C", 0.0, 0.3333, 0.3657], ["H", 0.1667, 0.6667, 0.3422], ["H", 0.3333, 0.0, 0.3422], ["H", 0.1667, 0.1667, 0.3422], ["H", 0.3333, 0.5, 0.3422], ["H", 0.5, 0.8333, 0.3422], ["H", 0.5, 0.3333, 0.3422], ["H", 0.6667, 0.6667, 0.3422], ["H", 0.8333, 0.0, 0.3422], ["H", 0.6667, 0.1667, 0.3422], ["H", 0.8333, 0.5, 0.3422], ["H", 0.0, 0.8333, 0.3422], ["H", 0.0, 0.3333, 0.3422], ["Si", 0.9976, 0.5039, 0.9989], ["Si", 0.1682, 0.8337, 0.9986], ["Si", 0.0003, 0.0011, 0.0021], ["Si", 0.1675, 0.3347, 0.9994], ["Si", 0.3342, 0.6669, 0.998], ["Si", 0.3345, 0.1679, 0.9997], ["Si", 0.5001, 0.5004, 0.0031], ["Si", 0.662, 0.8343, 0.0022], ["Si", 0.5036, 0.0042, 0.9988], ["Si", 0.6678, 0.3334, 0.0004], ["Si", 0.8313, 0.6694, 0.0022], ["Si", 0.8341, 0.169, 0.9984], ["C", 0.1676, 0.6674, 0.0126], ["C", 0.334, 0.0014, 0.0126], ["C", 0.1677, 0.1677, 0.0133], ["C", 0.3328, 0.5012, 0.0138], ["C", 0.4968, 0.8345, 0.0135], ["C", 0.5003, 0.3322, 0.0145], ["C", 0.6653, 0.6686, 0.0154], ["C", 0.8329, 0.0015, 0.014], ["C", 0.6689, 0.1687, 0.0136], ["C", 0.8318, 0.5019, 0.0137], ["C", 0.0021, 0.8346, 0.0142], ["C", 0.0007, 0.3365, 0.0126], ["Si", 0.1672, 0.6667, 0.0543], ["Si", 0.3334, 0.0001, 0.0544], ["Si", 0.1671, 0.1668, 0.0551], ["Si", 0.3325, 0.5005, 0.055], ["Si", 0.4987, 0.8333, 0.0549], ["Si", 0.4999, 0.3322, 0.0555], ["Si", 0.6664, 0.667, 0.056], ["Si", 0.8331, 0.0007, 0.0552], ["Si", 0.6671, 0.167, 0.0548], ["Si", 0.8331, 0.4999, 0.0551], ["Si", 0.0009, 0.8335, 0.0553], ["Si", 0.0001, 0.3341, 0.0544], ["C", 0.1667, 0.5, 0.0688], ["C", 0.3333, 0.8333, 0.0688], ["C", 0.1667, 1.0, 0.0688], ["C", 0.3333, 0.3333, 0.0688], ["C", 0.5, 0.6667, 0.0688], ["C", 0.5, 0.1667, 0.0688], ["C", 0.6667, 0.5, 0.0688], ["C", 0.8333, 0.8333, 0.0688], ["C", 0.6667, 1.0, 0.0688], ["C", 0.8333, 0.3333, 0.0688], ["C", 0.0, 0.6667, 0.0688], ["C", 0.0, 0.1667, 0.0688], ["Si", 0.1667, 0.5, 0.1102], ["Si", 0.3333, 0.8333, 0.1102], ["Si", 0.1667, 1.0, 0.1102], ["Si", 0.3333, 0.3333, 0.1102], ["Si", 0.5, 0.6667, 0.1102], ["Si", 0.5, 0.1667, 0.1102], ["Si", 0.6667, 0.5, 0.1102], ["Si", 0.8333, 0.8333, 0.1102], ["Si", 0.6667, 1.0, 0.1102], ["Si", 0.8333, 0.3333, 0.1102], ["Si", 0.0, 0.6667, 0.1102], ["Si", 0.0, 0.1667, 0.1102], ["C", 0.1667, 0.6667, 0.1241], ["C", 0.3333, 0.0, 0.1241], ["C", 0.1667, 0.1667, 0.1241], ["C", 0.3333, 0.5, 0.1241], ["C", 0.5, 0.8333, 0.1241], ["C", 0.5, 0.3333, 0.1241], ["C", 0.6667, 0.6667, 0.1241], ["C", 0.8333, 0.0, 0.1241], ["C", 0.6667, 0.1667, 0.1241], ["C", 0.8333, 0.5, 0.1241], ["C", 0.0, 0.8333, 0.1241], ["C", 0.0, 0.3333, 0.1241], ["Si", 0.1667, 0.6667, 0.1654], ["Si", 0.3333, 0.0, 0.1654], ["Si", 0.1667, 0.1667, 0.1654], ["Si", 0.3333, 0.5, 0.1654], ["Si", 0.5, 0.8333, 0.1654], ["Si", 0.5, 0.3333, 0.1654], ["Si", 0.6667, 0.6667, 0.1654], ["Si", 0.8333, 0.0, 0.1654], ["Si", 0.6667, 0.1667, 0.1654], ["Si", 0.8333, 0.5, 0.1654], ["Si", 0.0, 0.8333, 0.1654], ["Si", 0.0, 0.3333, 0.1654], ["C", 1.0, 0.5, 0.179], ["C", 0.1667, 0.8333, 0.179], ["C", 0.0, 0.0, 0.179], ["C", 0.1667, 0.3333, 0.179], ["C", 0.3333, 0.6667, 0.179], ["C", 0.3333, 0.1667, 0.179], ["C", 0.5, 0.5, 0.179], ["C", 0.6667, 0.8333, 0.179], ["C", 0.5, 1.0, 0.179], ["C", 0.6667, 0.3333, 0.179], ["C", 0.8333, 0.6667, 0.179], ["C", 0.8333, 0.1667, 0.179], ["Si", 1.0, 0.5, 0.2205], ["Si", 0.1667, 0.8333, 0.2205], ["Si", 0.0, 0.0, 0.2205], ["Si", 0.1667, 0.3333, 0.2205], ["Si", 0.3333, 0.6667, 0.2205], ["Si", 0.3333, 0.1667, 0.2205], ["Si", 0.5, 0.5, 0.2205], ["Si", 0.6667, 0.8333, 0.2205], ["Si", 0.5, 1.0, 0.2205], ["Si", 0.6667, 0.3333, 0.2205], ["Si", 0.8333, 0.6667, 0.2205], ["Si", 0.8333, 0.1667, 0.2205], ["C", 0.1667, 0.6667, 0.2343], ["C", 0.3333, 0.0, 0.2343], ["C", 0.1667, 0.1667, 0.2343], ["C", 0.3333, 0.5, 0.2343], ["C", 0.5, 0.8333, 0.2343], ["C", 0.5, 0.3333, 0.2343], ["C", 0.6667, 0.6667, 0.2343], ["C", 0.8333, 0.0, 0.2343], ["C", 0.6667, 0.1667, 0.2343], ["C", 0.8333, 0.5, 0.2343], ["C", 0.0, 0.8333, 0.2343], ["C", 0.0, 0.3333, 0.2343], ["H", 0.1667, 0.6667, 0.2577], ["H", 0.3333, 0.0, 0.2577], ["H", 0.1667, 0.1667, 0.2577], ["H", 0.3333, 0.5, 0.2577], ["H", 0.5, 0.8333, 0.2577], ["H", 0.5, 0.3333, 0.2577], ["H", 0.6667, 0.6667, 0.2577], ["H", 0.8333, 0.0, 0.2577], ["H", 0.6667, 0.1667, 0.2577], ["H", 0.8333, 0.5, 0.2577], ["H", 0.0, 0.8333, 0.2577], ["H", 0.0, 0.3333, 0.2577], ["O", 0.2256, 0.7072, 0.7739], ["O", 0.5408, 0.1297, 0.8983], ["La", 0.1568, 0.56, 0.6691], ["O", 0.1939, 0.6942, 0.8971], ["La", 0.7861, 0.5531, 0.7727], ["O", 0.9324, 0.364, 0.6881], ["La", 0.5464, 0.0958, 0.8457], ["O", 0.4383, 0.3098, 0.6904], ["O", 0.7057, 0.4185, 0.6774], ["O", 0.814, 0.8132, 0.9165], ["O", 0.268, 0.0268, 0.8454], ["La", 0.2001, 0.9401, 0.7338], ["O", 0.6578, 0.1056, 0.7984], ["O", 0.5222, 0.4039, 0.9154], ["La", 0.4646, 0.3986, 0.8668], ["La", 0.0198, 0.2552, 0.8563], ["O", 0.8323, 0.6962, 0.6371], ["La", 0.7567, 0.2372, 0.9227], ["O", 0.5041, 0.478, 0.6359], ["Al", 0.3213, 0.941, 0.6586], ["O", 0.7248, 0.6539, 0.7305], ["O", 0.1652, 0.9573, 0.908], ["Al", 0.6499, 0.0126, 0.6574], ["O", 0.1067, 0.6909, 0.7147], ["O", 0.2563, 0.0132, 0.685], ["O", 0.3618, 0.1817, 0.6364], ["Al", 0.8391, 0.8551, 0.6515], ["O", 0.9922, 0.8336, 0.7751], ["O", 0.5206, 0.8252, 0.8975], ["Al", 0.5088, 0.3435, 0.9505], ["O", 0.5463, 0.312, 0.8299], ["Al", 0.1234, 0.9497, 0.8704], ["La", 0.1558, 0.4599, 0.7944], ["Al", 0.7016, 0.8003, 0.7098], ["O", 0.1249, 0.1117, 0.7295], ["O", 0.9855, 0.5143, 0.9632], ["La", 0.443, 0.489, 0.728], ["O", 0.3376, 0.4411, 0.7741], ["La", 0.5181, 0.6384, 0.9276], ["La", 0.1659, 0.8347, 0.8101], ["O", 0.4113, 0.8485, 0.8256], ["La", 0.1355, 0.1514, 0.9277], ["O", 0.0213, 0.7584, 0.8611], ["O", 0.8692, 0.8689, 0.6891], ["Al", 0.8237, 0.8482, 0.9532], ["O", 0.9887, 0.9918, 0.9651], ["O", 0.3199, 0.0233, 0.7803], ["La", 0.5931, 0.2405, 0.7193], ["Al", 0.5325, 0.3381, 0.6562], ["Al", 0.9314, 0.3661, 0.7268], ["O", 0.02, 0.0381, 0.8689], ["O", 0.5473, 0.3648, 0.7586], ["Al", 0.4477, 0.5736, 0.6601], ["O", 0.3469, 0.1866, 0.9629], ["O", 0.3896, 0.7029, 0.7289], ["O", 0.6641, 0.8286, 0.966], ["La", 0.3749, 0.9218, 0.9238], ["O", 0.8052, 0.1599, 0.6363], ["O", 0.1044, 0.5389, 0.8442], ["La", 0.1825, 0.1836, 0.6755], ["O", 0.2671, 0.375, 0.8362], ["O", 0.5845, 0.6528, 0.6856], ["O", 0.5134, 0.0122, 0.9635], ["O", 0.8284, 0.4538, 0.7327], ["La", 0.7527, 0.8847, 0.8726], ["O", 0.8352, 0.17, 0.9631], ["La", 0.5005, 0.8948, 0.7749], ["O", 0.1589, 0.3328, 0.6364], ["O", 0.1661, 0.8315, 0.9627], ["O", 0.6584, 0.3341, 0.9639], ["La", 0.8674, 0.6319, 0.6944], ["Al", 0.4677, 0.8608, 0.7066], ["O", 0.6862, 0.8644, 0.636], ["O", 0.6471, 0.1549, 0.6774], ["O", 0.694, 0.8763, 0.7454], ["Al", 0.8254, 0.2382, 0.7855], ["O", 0.1103, 0.4532, 0.7394], ["Al", 0.7935, 0.3169, 0.6592], ["O", 0.5793, 0.6457, 0.8606], ["La", 0.3708, 0.2572, 0.7955], ["O", 0.3464, 0.8158, 0.6785], ["O", 0.3396, 0.6606, 0.9617], ["O", 0.4894, 0.9868, 0.6352], ["La", 0.134, 0.4813, 0.9301], ["O", 0.8277, 0.6915, 0.9662], ["O", 0.5069, 0.4919, 0.9675], ["O", 0.7687, 0.104, 0.863], ["La", 0.3614, 0.6626, 0.8605], ["O", 0.1748, 0.8287, 0.6359], ["O", 0.6539, 0.3134, 0.6318], ["La", 0.9293, 0.0264, 0.7595], ["O", 0.0021, 0.2495, 0.908], ["O", 0.172, 0.3294, 0.9636], ["Al", 0.0428, 0.6089, 0.8715], ["O", 0.3007, 0.4672, 0.6839], ["O", 0.9671, 0.2053, 0.799], ["Al", 0.2055, 0.641, 0.7381], ["O", 0.8933, 0.4231, 0.7915], ["O", 0.9552, 0.471, 0.6362], ["O", 0.9958, 0.0012, 0.6359], ["O", 0.3699, 0.6491, 0.6356], ["O", 0.4582, 0.9849, 0.7308], ["O", 0.8312, 0.2056, 0.7471], ["La", 0.9835, 0.7065, 0.9279], ["O", 0.3139, 0.485, 0.8993], ["O", 0.6366, 0.9143, 0.6904], ["O", 0.9183, 0.4892, 0.8981]]}, "definitions": "The barrier for holes is the channel's valence edge less the insulator's, and that for electrons is the insulator's conduction edge less the channel's. By our own rule, the glass's valence edge passes over one filled level for every 20 anions, which in oxides usually puts it 0.2 to 0.7 eV under the highest, and with nitrogen can put it further. Its conduction edge passes over up to as many empty levels that are spread over fewer than ten atoms.", "run_times": ["r²SCAN and HSE06 on the channel's crystal (8 atoms): 8 s on 16 vCPUs (Intel Xeon).", "melt, quench and vibrations of the glass with PET-MAD, 6 runs (100 atoms): 806 to 864 s each on 4 vCPUs (Intel Xeon).", "r²SCAN relaxation of the glass in the DFT code, 6 runs (100 atoms): 93 to 363 s each on 16 vCPUs (AMD EPYC, Intel Xeon).", "levels of the glass in the DFT code, once with HSE06 and twice with dielectric-dependent PBE0, 6 runs (100 atoms): 216 to 385 s each on 16 vCPUs (AMD EPYC).", "melt and quench of the insulator on the channel with PET-MAD, 10 runs (275 atoms): 606 to 1,588 s each on 16 vCPUs (AMD EPYC, Intel Xeon).", "r²SCAN relaxation of the stack in the DFT code, 10 runs (371 atoms): 227 to 747 s each on 16 vCPUs (AMD EPYC, Intel Xeon)."]}